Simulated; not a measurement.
{"formula": "BaAgInF6", "space_group": "P312", "property": "second-order optical susceptibility", "method": {"name": "r²SCAN perturbation theory to third order, for the electrons at low frequency with the ions held", "program": "The DFT code, with our own scripts for the figures over directions", "known_error": "In our tests on 17 crystals with gaps over 1.5 eV in r²SCAN, a main entry was typically 15% from the one measured with infrared light and at worst 3 times it, in NaNO₂, and small entries were far rougher."}, "notes": ["The response has local fields but no excitons, and keeps r²SCAN's own gap, which is about 2.9 eV on its k-mesh, though a mesh can miss the band edges.", "d is half of χ⁽²⁾, in Voigt's notation with x along a and z along c. Symmetry, and Kleinman's at low frequency, gives the entries that aren't listed, and all change sign in the inverted crystal.", "A powder's d is Kurtz and Perry's root mean square over orientations, which ignores phase matching. The largest d is a size, without its sign.", "Miller's ratio is the powder's d over the cube of the mean linear susceptibility.", "A direction in square brackets is a lattice vector's.", "The remaining notes are on the crystal's structure and ground state.", "r²SCAN puts Cu's and Ag's filled d levels too high, so such a compound's gap is typically 1 to 2 eV too narrow, and can close."], "caution": "Some of these results are doubtful; see the notes after them.", "values": {"powder_d_pm_per_V": 0.19, "largest_d_with_pump_and_harmonic_polarised_alike_pm_per_V": 0.28, "light_polarised_for_that_d": "along [1 −1 0]", "d_pm_per_V": {"d22": 0.28}, "refractive_indices_for_light_polarised": {"across c": 1.506, "along c": 1.47}, "miller_ratio_pm_per_V": 0.104}, "structure": {"cell": {"a": 5.957, "c": 5.416}, "sites": [["Ag", "1a", 0, 0, 0], ["Ba", "1d", "1/3", "2/3", 0.5], ["In", "1e", "2/3", "1/3", 0], ["F", "6l", 0.3793, 0.0431, 0.7828]], "relaxed_in": "r²SCAN", "starting_structure": "a calculated one from the Alexandria database"}, "ground_state": {"method": "r²SCAN", "program": "dft", "energy_above_hull_meV_per_atom": 64, "magnetic_order": "none"}, "notes_on_the_results": {"notes": ["A polar vibration, at 17i cm⁻¹, is too near zero to tell whether the crystal would distort."]}, "run_times": {"this_property": ["r²SCAN DFPT Raman tensors and χ⁽²⁾ with their ground state (9 atoms, 80 k-points, further k-points of its own for the field's response): 65 s on 16 vCPUs (Intel Xeon)."]}}